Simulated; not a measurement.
{"series": "Knocking atoms off a rearranged form of amorphous SiO₂ with OH, then modified (added HF: 6 in the cell, or 4.1 per nm²), along the normal", "what_changes": "the kicked atoms", "about": "These values are gathered from the members' own records, and the series may have further members that aren't given here. A pair of members is compared in the methods that have both. The methods disagree on it if two put it in opposite orders, each by more than any stated margin, and it's otherwise too close to tell if one is within that margin. Signs are counted likewise. A percentage is null where the mean size is within the margin. Agreement between methods doesn't show that they're right.", "quantities": [{"quantity": "the least kick that takes it off, in eV", "methods_and_checks": ["Molecular dynamics in r²SCAN in VASP, on few k-points, with each threshold found to within 3%. Where surfaces are compared, each has one site, chosen for its few bonds to the host, and beside a foreign atom if any is. It needn't be the easiest site. A group's atoms all get the same velocity, and the threshold for a recoil of just one of them could be quite different. A sample was searched again in other functionals. Three thresholds in r²SCAN were checked against electron-beam damage. A threshold's largest part is the energy to free an atom, which was checked by 24 elements' cohesive energies, without zero-point or spin–orbit terms. In r²SCAN those are a mean of 0.36 eV (6%) off, and the differences between elements 0.51 eV (25%), of which 94% have the right sign. The three thresholds meet the marks that were set beforehand, and those differences miss theirs, of 20%. Neither check has a surface of this sort, so it's unchecked."], "members": [{"member": "H₂O from atom 97, with 0 bonds to the rest", "r²SCAN": 1.03}, {"member": "OSiF₂(OH) from atom 88, with 1 bond to Si", "note": "OHSiF₂(OH) leaves. After a weaker kick it comes back while moving fast sideways, and might then bounce off. Its own record lists doubts.", "r²SCAN": 14.1}, {"member": "SiF₂(OH) from atom 82, with 1 bond to O", "note": "After a weaker kick it comes back while moving fast sideways, and might then bounce off. Its own record lists doubts.", "r²SCAN": 14.9}]}, {"quantity": "the frozen removal energy, in eV", "methods_and_checks": ["In VASP, on few k-points. The energy to take the kicked atoms far away with every atom frozen, theirs and the slab's, as single points on the r²SCAN structure. The slab and the free atoms are each neutral, and each the lowest that a few starting spins led to. The other methods start from r²SCAN's electronic states, and only rVV10 has long-range dispersion. Nothing relaxes, so it's more than a desorption energy. It can't be measured."], "members": [{"member": "H₂O from atom 97, with 0 bonds to the rest", "r²SCAN": 0.8, "r²SCAN+rVV10": 0.87, "PBEsol": 0.85, "RPBE": 0.55, "HSE06": 0.73}, {"member": "OSiF₂(OH) from atom 88, with 1 bond to Si", "note": "Its own record lists doubts.", "r²SCAN": 7.3, "r²SCAN+rVV10": 7.59, "PBEsol": 7.42, "RPBE": 6.36, "HSE06": 7.11}, {"member": "SiF₂(OH) from atom 82, with 1 bond to O", "note": "Its own record lists doubts.", "r²SCAN": 7.25, "r²SCAN+rVV10": 7.5, "PBEsol": 7.29, "RPBE": 6.27, "HSE06": 7.06}], "agreement": {"margin": 0.1, "all methods": {"on_each_member's_sign": {"agree": 3, "disagree": 0}, "on_each_pair's_order": {"agree": 2, "disagree": 0, "too_close_to_tell": 1}}, "r²SCAN+rVV10 against r²SCAN": {"on_each_member's_sign": {"agree": 3, "disagree": 0}, "on_each_pair's_order": {"agree": 2, "disagree": 0, "too_close_to_tell": 1}, "mean_difference": 0.203, "mean_absolute_difference_as_percent_of_the_mean_size": 4.0, "mean_absolute_difference_in_changes_between_members_as_percent_of_their_mean_size": 3.4}, "PBEsol against r²SCAN": {"on_each_member's_sign": {"agree": 3, "disagree": 0}, "on_each_pair's_order": {"agree": 2, "disagree": 0, "too_close_to_tell": 1}, "mean_difference": 0.07, "mean_absolute_difference_as_percent_of_the_mean_size": 1.4, "mean_absolute_difference_in_changes_between_members_as_percent_of_their_mean_size": 1.2}, "RPBE against r²SCAN": {"on_each_member's_sign": {"agree": 3, "disagree": 0}, "on_each_pair's_order": {"agree": 2, "disagree": 0, "too_close_to_tell": 1}, "mean_difference": -0.723, "mean_absolute_difference_as_percent_of_the_mean_size": 14.1, "mean_absolute_difference_in_changes_between_members_as_percent_of_their_mean_size": 11.2}, "HSE06 against r²SCAN": {"on_each_member's_sign": {"agree": 3, "disagree": 0}, "on_each_pair's_order": {"agree": 2, "disagree": 0, "too_close_to_tell": 1}, "mean_difference": -0.15, "mean_absolute_difference_as_percent_of_the_mean_size": 2.9, "mean_absolute_difference_in_changes_between_members_as_percent_of_their_mean_size": 1.8}}}]}